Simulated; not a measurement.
{"formula": "Y4Ni2Zn5", "space_group": "P2/m", "property": "optical response and colour of a metal", "method": {"name": "r²SCAN", "program": "dft", "known_error": "In our tests on 21 metals, its reflectance near 633 nm missed the measured one by 4 percentage points in the median, but by 19 to 28 in copper, TiN and AuAl₂, and in an earlier test by 38 in VN."}, "notes": ["The spectrum is that of independent particles, without local fields or spin–orbit coupling. The free electrons' damping isn't calculated, but taken as 0.1 eV. The transitions between bands are smeared by 0.1 eV, and their lifetimes, which would smooth peaks and dips, are left out.", "A reflectance is a flat surface's at normal incidence, and the colour is that of its mirror reflection in daylight. They and ε are means over polarisations. The film is free-standing and has that mean ε, and the sunlight is AM1.5G. The sphere is far smaller than the wavelength, and a value for a range is a mean over photon energy.", "The lowest plasmon is taken as the first energy at which ε₁ rises through zero with an ε₂ under 2, or under 5 if that zero is sharp. The strongest peak of energy loss can lie far higher. Over 8 eV ε₁ often grazes zero, so the plasmon can be many eV wide, and another zero could have counted. Its energy hasn't been tested against measurement."], "structure": {"cell": {"a": 6.911, "b": 3.587, "c": 8.884, "beta": 93.76}, "sites": [["Y", "2m", 0.253, 0, 0.556], ["Y", "2m", 0.3322, 0, 0.1392], ["Ni", "2n", 0.4378, 0.5, 0.3634], ["Zn", "1b", 0, 0.5, 0], ["Zn", "2n", 0.062, 0.5, 0.299], ["Zn", "2n", 0.2975, 0.5, 0.8396]], "relaxed_in": "r²SCAN", "starting_structure": "a guess, made by putting other elements into a known structure and scaling its cell"}, "values": {"unscreened_plasma_energy_of_free_electrons_eV": 3.92, "least_unscreened_plasma_energy_over_polarisations_eV": 3.19, "polarisation_of_plasmon_and_onset": "in the direction in which the crystal conducts best", "lowest_plasmon_eV": 12.92, "interband_onset_eV": null, "reflectance_percent": {"450 nm": 50, "550 nm": 61, "633 nm": 64, "650 nm": 65}, "permittivity_at_633_nm": {"ε1": -9.7, "ε2": 16}, "interband_ε2": {"0.5 eV": 102, "0.75 eV": 50, "1 eV": 32, "1.25 eV": 26, "1.5 eV": 22, "2 eV": 15, "3 eV": 9.1, "5 eV": 5.6}, "plasmonic_quality_−ε1/ε2_at_633_nm": 0.62, "colour_CIELAB": {"L*": 82, "a*": -1, "b*": 10, "C*": 10}, "sunlight_absorbed_by_an_opaque_piece_percent": 34, "daylight_through_a_10_nm_film_percent": 32, "width_of_hyperbolic_range_eV": 0.0, "absorption_of_a_small_sphere_in_water_um2_per_um3": {"400 to 700 nm": 23, "700 to 1350 nm": 5.0}, "mean_interband_ε2_from_800_to_2500_nm": 41}, "ground_state": {"method": "r²SCAN", "program": "dft", "energy_above_hull_meV_per_atom": 103, "magnetic_order": "none"}, "notes_on_the_results": {"notes": ["The free electrons' plasma energy is 3.92 eV (4.5 along b, 3.9 at 16° from c and 3.2 at 12° from a). The plasmon is given for light polarised in the direction in which the crystal conducts best. With the transitions between bands, the lowest plasmon lies at 12.92 eV, where that polarisation's ε₁ rises through zero and ε₂, with the free electrons' part, is 0.48.", "For light polarised in the direction in which the crystal conducts best, the ε₂ of the transitions between bands is already over 1 at 0.3 eV, the lowest energy that is looked at, so no onset is given. A clear window, in which it stays under 1 just above the plasmon, is looked for only where the plasmon lies under 5 eV.", "At 633 nm, depending on the polarisation, the reflectance runs from 61 to 68%, a contrast of 6 points by the unrounded values.", "The absorption of a small sphere of it in water has no strong, clear peak between 0.5 and 5 eV, but rises to 92 μm² per μm³ by 5 eV. The sphere's plasmon needs ε₁ near −3.5 and a small ε₂."]}, "run_times": {"this_property": ["r²SCAN single point with independent-particle optics (11 atoms, 280 k-points, 140-point k-mesh for the optics, 167 bands, k·p interpolation between the k-points): 49 s on 16 vCPUs (AMD EPYC)."]}}